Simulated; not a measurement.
{"formula": "Cu2CdSnTe3Se", "space_group": "Cm", "property": "orbital make-up of the electronic states", "method": {"name": "r²SCAN+rVV10, with Löwdin's projections of the states", "program": "our DFT code", "known_error": "In our tests on 61 crystals, our DFT code and VASP agreed within 0.05 eV on a centre and 1 point on a share nine times in ten, but another choice of orbitals often changes a share by 10 to 60% of itself, and typically moves a centre by 0.1 eV, or by 0.3 for an early metal's d and 0.7 for a metal's p."}, "notes": ["Our DFT code projects the states on free atoms' orbitals, made orthogonal by Löwdin's method, and our own script averages over energy, so counts and shares are approximate.", "A shell's centre is the mean energy of the middle 80% of its filled states, over all its element's atoms, and its marks are the means around their 10% and 90% points. Its count includes its share of the bonds, so a formally empty shell has one too.", "In our tests against measurement (in arXiv:1505.05245 and arXiv:2007.11150), r²SCAN put the d states of Zn and Cd 1.6 to 3.2 eV too high.", "Energies are from the valence-band top, and states are counted down to −12 eV, or −17 for Cd 4d, Sn 5s, Sn 5p, Te 5s, Te 5p and Se 4p. A shell may have gaps between its marks, so its centre is a mean and needn't be a level. Weight in a distant band can pull a mark far out, and the centre too.", "The shares of the highest filled and the lowest empty state are means over any states that are degenerate with them. Those within 0.3 eV can differ, since a flatter band nearby can outweigh that state.", "The rest of the states lies in shells that aren't named, such as most elements' outer s, or in no orbital, as between the atoms. Most metals' empty p shells aren't projected on, so their neighbours' counts and shares take in part of that weight.", "These states are calculated without spin–orbit coupling, which would split Se 4p, Sn 5p and Te 5p, and could mix or swap the make-up of the band edges.", "The remaining notes are on the crystal's structure and ground state.", "r²SCAN+rVV10 puts Cu's and Ag's filled d levels too high, so such a compound's gap is typically 0.6 to 1.1 eV too narrow, and can close.", "With spin–orbit coupling a gap in r²SCAN+rVV10 is usually too narrow, so it needn't be nearer the real one than the gap without."], "values": {"filled_shells": {"Cu 3d": {"electrons_per_atom": 9.8, "centre_eV": -2.27, "lower_mark_eV": -3.6, "upper_mark_eV": -1.1}, "Cd 4d": {"electrons_per_atom": 10.0, "centre_eV": -9.08, "lower_mark_eV": -9.2, "upper_mark_eV": -9.0}, "Sn 5s": {"electrons_per_atom": 1.4, "centre_eV": -8.37, "lower_mark_eV": -12.8, "upper_mark_eV": -4.7}, "Sn 5p": {"electrons_per_atom": 2.2, "centre_eV": null, "lower_mark_eV": null, "upper_mark_eV": -1.6}, "Te 5s": {"electrons_per_atom": 1.8, "centre_eV": -11.75, "lower_mark_eV": -12.4, "upper_mark_eV": -7.5}, "Te 5p": {"electrons_per_atom": 4.6, "centre_eV": -3.2, "lower_mark_eV": -5.6, "upper_mark_eV": -0.9}, "Se 4p": {"electrons_per_atom": 4.8, "centre_eV": -3.74, "lower_mark_eV": -5.8, "upper_mark_eV": -1.2}}, "shares_within_0.3_eV_of_the_valence_band_top_percent": {"Te 5p": 49, "Cu 3d": 33, "Se 4p": 12, "Sn 5p": 1, "Te 5s": 1, "Cd 4d": 1, "the rest": 3}, "shares_within_0.3_eV_of_the_conduction_band_bottom_percent": {"Te 5p": 39, "Sn 5s": 22, "Se 4p": 9, "Cu 3d": 7, "Te 5s": 3, "Sn 5p": 1, "the rest": 18}, "shares_of_the_highest_filled_state_percent": {"Te 5p": 54, "Cu 3d": 31, "Se 4p": 12, "Cd 4d": 1, "the rest": 2}, "shares_of_the_lowest_empty_state_percent": {"Te 5p": 36, "Sn 5s": 24, "Se 4p": 8, "Cu 3d": 6, "Te 5s": 3, "Sn 5p": 1, "the rest": 21}}, "structure": {"cell": {"a": 8.645, "b": 8.661, "c": 7.406, "beta": 125.35}, "sites": [["Cu", "4b", 0, 0.2374, 0], ["Cd", "2a", 0.4826, 0, 0.478], ["Sn", "2a", 0.0055, 0, 0.483], ["Te", "2a", 0.6099, 0, 0.2022], ["Te", "4b", 0.1379, 0.2489, 0.7732], ["Se", "2a", 0.1045, 0, 0.2104]], "relaxed_in": "r²SCAN+rVV10", "starting_structure": "a calculated one from the Open Quantum Materials Database"}, "ground_state": {"method": "r²SCAN+rVV10", "program": "our DFT code", "energy_above_hull_meV_per_atom": 25, "magnetic_order": "none"}, "notes_on_the_results": {"notes": ["Part of Sn 5p lies far down, among the s bands, which pull its lower mark down to −12.2 eV, and can pull its centre too, which comes out at −4.92 eV, so neither is given as a value."]}, "run_times": {"this_property": ["Our DFT code, r²SCAN+rVV10 single point with density of states (8 atoms, 180 k-points, 900-point k-mesh for the density of states): 48 s on 16 vCPUs (AMD EPYC)."]}}